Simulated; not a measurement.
{"property": "formation energy and charge levels of a defect in a 2D semiconductor or insulator", "host": "monolayer MoSi₂N₄ (MoSi₂N₄ type (α₁))", "formula": "MoSi2N4", "defect": "Re on a site of Mo", "symbol": "Re_Mo", "series": ["Atoms on a site of Mo, in monolayer MoSi₂N₄, with what is put in changing", "Monolayers with Re on the site of a cation, with the host changing"], "method": "Plane-wave PAW DFT in our DFT code, on a free-standing monolayer that repeats only in its plane, with no symmetry and no vibrations. r²SCAN+rVV10 made 46 rough relaxations in a cell of 112 sites at one k-point, from different sites, remade bonds, random moves and net spins, and from the lowest neutral shapes among 120 relaxations in the learned potential PET-MAD and in another. r²SCAN+rVV10 relaxed the lowest few at each charge in the main cell of 252 sites at Γ, and HSE06, which has no dispersion here, relaxed the lowest few of those, and each charge's shape at the next. r²SCAN+rVV10 also tried HSE06's lowest. rev-vdW-DF2 relaxed only r²SCAN+rVV10's lowest, or failing that HSE06's. Each of these three functionals has its own lattice, which is held. Forces were brought under 0.025 eV/Å. The charges from −2 to +2 were tried. The screened hybrid is a single point on HSE06's structure. It is r²SCAN with a share of exact exchange that follows the sheet's calculated screening, from 10% at short range to 100% at long range. Spin–orbit coupling is only in the values that name it, which are single points with any moment along the normal. Each listed charge's lowest state in the main cell was tested by our DFT code's search for lower electronic states. A charged cell is corrected to a lone defect by our own form of the dielectric-slab correction (after Komsa and others, Phys. Rev. X 4, 031044), with r²SCAN+rVV10's static polarisabilities and the far atoms' potentials.", "lab_check_and_known_error": "This kind missed its lab check for levels, sites and ionisation energies, and passed it for the type of doping. The levels were measured by tunnelling in Mo and W dichalcogenides on substrates, while these sheets are free, and are themselves uncertain by 0.1 to 0.35 eV. With spin–orbit shifts added, HSE06's one-electron levels missed 21 measured depths by 0.30 eV on average (14% of the gap, against a mark of 10%), mostly by being shallower, and ordered 87% of clearly different pairs rightly. Its charge transition levels missed 12 by 0.29 eV (15%), the screened hybrid's by 0.27 (14%), and both ordered only 55% rightly. HSE06 had the measured type of doping in 24 of 26 cases, and the site, shape or spin in 10 of 14, some of them measured on thicker crystals, and two hosts' ionisation energies missed by 3% on average. Before doubtful measurements were set aside those were 25 of 29, 10 of 15 and, for three hosts, 6%. No formation energy was checked against a measurement. In r²SCAN+rVV10, and mostly in Mo and W dichalcogenides, a cell about twice as large moved formation energies and levels by 0.02 eV on average (under 1% of the mean energy or gap), though a shallow carrier's can move by 0.2. In that functional VASP repeated 49 formation energies to 0.02 eV on average (0.7% of their mean size), and 99 levels to under 0.01 eV (0.3% of the gap). In 59 cases from across this kind, a search with three times the starts found an HSE06 state that was over 0.1 eV lower (4% of a typical gap) at 10 of 195 charges, by up to 0.85 eV, though at none in a Mo or W dichalcogenide.", "definitions": "A defect counts as named while its guests stay near their sites and no other atom leaves its own by most of a bond. Other defects of the same atoms, such as swaps, weren't searched in full. Charge transition levels are thermodynamic, between the lowest shapes and spins found at each charge, and include the weakly screened energy of charging a sheet in vacuum. Of the band gaps, only the screened hybrid's and G₀W₀'s have that energy too, so a level just beyond another method's edge (a negative depth) can be inside a free sheet's gap. The screened hybrid's depths can be a few tenths of an eV too large, as its gap is mostly wider than G₀W₀'s and lacks spin–orbit coupling. A substrate or a dielectric would narrow the gap, and make donors and acceptors shallower. A carrier spreads over the cell if its mean weight on the outer half of the atoms is over 60% of that on all. A charge that is only such a carrier isn't counted, and a method that doesn't hold a charge has no value for its levels. A defect that is positive at mid-gap acts as a donor, and one that is negative as an acceptor, while a neutral one may still be a deep trap. There two charges are given where a level lies within 0.1 eV, and a neutral defect's spread carrier counts as given up. The screening length is 2π times the in-plane polarisability. One-electron levels are Kohn–Sham eigenvalues above that method's valence band, aligned by the far atoms with no charge correction. They're among the ten bands on either side of the last filled one, less those that spread over the cell. Without spin or spin–orbit coupling each holds two electrons. HSE06's solid reservoirs have r²SCAN+rVV10's cells, which are scaled to its own minimum unless they hold layers, chains or molecules. In a limit that is rich in one of the host's elements, the monolayer sets the other's, and no further compound is considered. A method in which the monolayer is unstable against its elements has no such limits. Heights count from the bent sheet, and nearest atoms are in Å from the defect's middle, with z along the normal. Moments are Hirshfeld's. A small v is a vacancy.", "notes": ["HSE06 suits metals poorly, so its formation energies that rest on metallic Re are less sure, though the levels don't rest on that. In HSE06, r²SCAN+rVV10 and rev-vdW-DF2 that metal has a cohesion of about 6.8, 8.0 and 8.1 eV an atom.", "At the charge +2, r²SCAN+rVV10 didn't hold a further hole at the defect.", "At the charge -1, r²SCAN+rVV10 didn't hold a further electron at the defect.", "At the charge -2, r²SCAN+rVV10 didn't hold a further electron at the defect."], "host_values": {"lattice_constants_Å": {"HSE06": [2.883], "r²SCAN+rVV10": [2.89], "rev-vdW-DF2": [2.903]}, "bonds_in_HSE06_Å": {"Si–N": [1.73, 1.74], "Mo–N": [2.07]}, "band_gap_eV": {"HSE06": 2.28, "screened hybrid": 2.85, "r²SCAN+rVV10": 1.9, "rev-vdW-DF2": 1.77, "r²SCAN+rVV10 with spin–orbit coupling": 1.9, "G₀W₀ from r²SCAN, on HSE06's structure": 2.65}, "valence_band_from_the_vacuum_eV": {"HSE06": -5.79, "screened hybrid": -6.03, "r²SCAN+rVV10": -5.47, "rev-vdW-DF2": -5.58, "r²SCAN+rVV10 with spin–orbit coupling": -5.47}, "static_screening_length_in_r²SCAN+rVV10_Å": 49.4, "formation_energy_eV_per_formula_unit": {"HSE06": -7.01, "r²SCAN+rVV10": -7.9, "rev-vdW-DF2": -7.17}}, "formation_energy_when_neutral_eV": {"caution": "Some of these results are doubtful; see the notes after them.", "from hcp Re and bcc Mo": {"HSE06": 2.16, "r²SCAN+rVV10": 2.21, "rev-vdW-DF2": 2.16}, "notes_on_the_results": {"caution": ["A carrier spreads over the cell, so this value depends on the cell's size. In r²SCAN+rVV10 it moves by +0.24 eV from Γ to the zone's boundary."]}}, "charge_with_the_Fermi_level_at_mid_gap": {"HSE06": "+1", "screened hybrid": "+1", "r²SCAN+rVV10": "+1", "rev-vdW-DF2": "+1"}, "charges_stable_within_the_gap": {"HSE06": [1, 0], "screened hybrid": [1, 0]}, "charge_transition_levels": [{"transition": "(+1/0)", "caution": "Some of these results are doubtful; see the notes after them.", "from_the_vacuum_eV": {"HSE06": -4.07, "screened hybrid": -4.0, "r²SCAN+rVV10": -4.04, "rev-vdW-DF2": -4.26, "r²SCAN+rVV10 with spin–orbit coupling": -4.05}, "above_the_valence_band_eV": {"HSE06": 1.73, "screened hybrid": 2.03, "r²SCAN+rVV10": 1.43, "rev-vdW-DF2": 1.32, "r²SCAN+rVV10 with spin–orbit coupling": 1.43}, "below_the_conduction_band_eV": {"HSE06": 0.56, "screened hybrid": 0.82, "r²SCAN+rVV10": 0.47, "rev-vdW-DF2": 0.45, "r²SCAN+rVV10 with spin–orbit coupling": 0.48}, "notes_on_the_results": {"caution": ["A carrier spreads over the cell, so this is a shallow, band-like level whose depth is mostly set by the cell's size, above all in the screened hybrid. In r²SCAN+rVV10 it moves by +0.24 eV from Γ to the zone's boundary."]}}], "agreement_of_the_methods": "HSE06, r²SCAN+rVV10 and rev-vdW-DF2 agree on the sign of the formation energy from the elements, and span 0.05 eV, or 2% of the largest. HSE06, screened hybrid, r²SCAN+rVV10 and rev-vdW-DF2 agree on its charge at mid-gap. From the vacuum, the 4 functionals' (+1/0) levels span 0.26 eV, or 11% of HSE06's gap.", "states": [{"charge": 1, "method": "HSE06", "net_spin_μB": 0, "structure": "One Re lies on a site of Mo, with 6 N at 2.05 Å and 6 Mo at 2.88 Å.", "Bader_charges_e": ["Re +1.72"], "one_electron_levels_in_the_gap_eV": {"HSE06": [], "r²SCAN+rVV10 with spin–orbit coupling": ["1.72 (×2): empty"]}, "charge_correction_eV": 1.1, "nearest_atoms": ["Re 0.00 0.00 0.00", "N 0.00 1.65 1.23", "N 0.00 1.65 -1.23", "N 1.43 -0.82 1.23", "N 1.43 -0.82 -1.23", "N -1.43 -0.82 1.23", "N -1.43 -0.82 -1.23", "Mo -1.44 2.49 0.00", "Mo 1.44 -2.49 0.00", "Mo 2.88 0.00 0.00", "Mo 1.44 2.49 0.00", "Mo -2.88 0.00 0.00", "Mo -1.44 -2.49 0.00"]}, {"charge": 0, "method": "HSE06", "net_spin_μB": 1, "structure": "One Re lies on a site of Mo, with 6 N at 2.05 Å and 6 Mo at 2.89 Å.", "largest_moments_μB": ["Re 0.12", "Mo 0.07", "Mo 0.07", "Mo 0.07", "Mo 0.07", "Mo 0.07", "Mo 0.07"], "Bader_charges_e": ["Re +1.72"], "electrons_spread_over_the_cell": 1, "one_electron_levels_in_the_gap_eV": {"HSE06": [], "r²SCAN+rVV10 with spin–orbit coupling": []}, "nearest_atoms": ["Re 0.00 0.00 0.00", "N 0.00 1.65 1.22", "N 0.00 1.65 -1.22", "N 1.43 -0.83 1.22", "N 1.43 -0.83 -1.22", "N -1.43 -0.83 1.22", "N -1.43 -0.83 -1.22", "Mo -1.45 2.50 0.00", "Mo 1.45 2.50 0.00", "Mo -2.89 0.00 0.00", "Mo 1.44 -2.50 0.00", "Mo 2.89 0.00 0.00", "Mo -1.44 -2.50 0.00"]}], "run_times": ["r²SCAN+rVV10 single point in our DFT code (112 atoms): 21 s on 4 vCPUs (AMD EPYC).", "r²SCAN+rVV10 rough relaxations of the search, up to eight in turn, in our DFT code, 12 runs (112 atoms): 112 to 4,070 s each on 4 vCPUs (AMD EPYC, Intel Xeon).", "relaxations with a learned potential, and not DFT (112 atoms): 12 s on one shared H100.", "relaxations with the learned potential PET-MAD, and not DFT (112 atoms): 313 s on 16 vCPUs (AMD EPYC).", "r²SCAN+rVV10 single point in our DFT code, 4 runs (252 atoms): 46 to 264 s each on 16 vCPUs (AMD EPYC, Intel Xeon).", "r²SCAN+rVV10 relaxation in our DFT code, 6 runs (252 atoms): 233 to 527 s each on 16 vCPUs (AMD EPYC, Intel Xeon).", "HSE06 single point in our DFT code (252 atoms): 15 s on one H200.", "HSE06 relaxation in our DFT code, 2 runs (252 atoms): 13 to 23 s each on one H100.", "HSE06 search for a lower electronic state in our DFT code, 2 runs (252 atoms): 63 to 66 s each on one H100.", "r²SCAN+rVV10 search for a lower electronic state in our DFT code, 2 runs (252 atoms): 556 to 868 s each on 16 vCPUs (Intel Xeon).", "screened hybrid single point in our DFT code (252 atoms): 31 s on one H200.", "screened hybrid single point with a search for a lower electronic state in our DFT code, 2 runs (252 atoms): 50 to 171 s each on one H100.", "rev-vdW-DF2 single point in our DFT code (252 atoms): 52 s on 16 vCPUs (AMD EPYC).", "rev-vdW-DF2 relaxation with a search for a lower electronic state in our DFT code, 2 runs (252 atoms): 149 to 665 s each on 16 vCPUs (AMD EPYC 9755, Intel Xeon).", "r²SCAN+rVV10 spin–orbit single point in our DFT code (252 atoms): 25 s on one H200.", "r²SCAN+rVV10 spin–orbit single point with a search for a lower electronic state in our DFT code, 2 runs (252 atoms): 26 to 52 s each on one H100."]}